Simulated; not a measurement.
{"material": "amorphous SiO₂/largely crystalline HfO₂ with an oxide layer of 75% Ac and 25% Mg", "family": "dipole layers between amorphous silica and largely crystalline hafnia", "design": {"dopant": "Mg", "codopant": "Ac", "share": 75}, "added_cations_1e14_per_cm2": {"Ac": 5.44, "Mg": 1.81}, "method": "Learned potentials made this structure. NEP89 quenched the two films, and PET-MAD relaxed them, and then, with every mass set to 25 u, melted the middle of the stack at 5000 K, held it at 3200 K for 4.5 ps, cooled it to 1400 K in 9 ps and then to 100 K, and relaxed it. r²SCAN at 500 eV (PAW, Γ point, dipole correction) then relaxed it for up to 12 steps, towards 0.12 eV/Å. Atoms tagged 0 stayed where the potentials put them, and those tagged 2 moved as one body. The undoped stacks' and crystalline oxides' values were calculated beforehand in the DFT code, with the same PAW files. A threshold shift is the vacuum step of a blank, which is the same stack with a layer of HfO₂, less this stack's.", "check_against_measurements": "This method missed its check: for six elements, differences between mean shifts were 0.32 V off, where 0.25 was allowed and predicting no change gives 0.44. That supports a large change's direction, and not its size. The other quantities are unchecked. No measured shift was compared for Ac.", "limits": "There is no silicon channel, gate metal or fixed charge, and the layer was put at the interface by hand. The potentials have no explicit long-range electrostatics. PET-MAD's energies favour large dipoles more than r²SCAN's do, so it probably exaggerates differences between layers. The slab's free faces can set its gap. The melt's height is fixed by an assumed volume for each oxide, which the added thickness mostly repeats.", "note": "This is one small glass. Its step scatters from glass to glass by 0.6 to 1.2 V, depending on the layer, so only the mean of many is a prediction. A state's shares are as the DFT code divides it among the atoms, and another division would give other shares.", "zero_of_the_shifts": "The blank only adds HfO₂ to HfO₂, which should shift nothing, yet its vacuum step lies 0.26 ± 0.05 V from that of the stack with no layer, for an unknown cause. So the zero of these shifts is unsure by about that much, and those from the blank were mostly more negative than the measured ones.", "threshold_shift_of_all_cells_V": {"mean": -0.437, "standard_error": 0.076, "cells": 127, "mean_from_the_stack_with_no_layer": -0.168}, "r2SCAN": {"vacuum_step_hafnia_less_silica_eV": -0.779, "slab_gap_eV": 3.976, "highest_filled_state_shares": {"O": 0.94, "Si": 0.01, "Hf": 0.01, "Ac": 0.04, "Mg": 0.0}, "lowest_empty_state_shares": {"O": 0.4, "Si": 0.0, "Hf": 0.6, "Ac": 0.0, "Mg": 0.0}, "threshold_shift_V": -0.814, "largest_force_left_eV_per_angstrom": 0.099, "dopants": {"Ac": {"effective_coordination_number": 5.9, "oxygen_bond_angstrom": 2.527, "share_of_its_oxygens_on_Si": 0.54, "share_of_its_oxygens_on_Hf": 0.64}, "Mg": {"effective_coordination_number": 4.32, "oxygen_bond_angstrom": 2.017, "share_of_its_oxygens_on_Si": 0.22, "share_of_its_oxygens_on_Hf": 0.67}}, "Si_O_Si_bridges": 40, "oxygens_on_one_Si": 16, "O_O_bonds": 0}, "structure_from_the_learned_potentials": {"cell_angstrom": [10.5, 10.5, 30.0], "elements": "O O O Si O O Si O O Si Si Si O O Si Si O Si O Si O Si Si Si O O Si O Si O O O Si Si O O Si O O Si O O Si O O O O O O O O O O Si O Si Si O O Si O O O O O O O O Si O O O O O O O Hf Hf Hf Hf Hf Hf O Hf O Hf O O O O Hf O Hf O O O Hf O O Hf O O O O O O Hf Hf O O O O Hf Hf O O O O O O O O O O Hf O O O O O Hf Hf Hf Hf O Hf O Hf O O O O O Hf O Ac O Mg O O O O Ac O O O Ac O Ac O Mg Ac Ac", "tags": "1001000010000011101111011111001000101000010000101111001100011000011101012112222121111112122211222211221111112121212121112122212122112222121212211111111111111111111", "positions_angstrom": [[4.423, 1.954, 13.05], [1.394, 6.51, 7.717], [8.62, 4.161, 5.46], [0.699, 6.845, 11.346], [8.257, 10.079, 9.0], [5.277, 7.773, 5.932], [3.845, 8.242, 6.5], [9.301, 0.424, 6.898], [5.242, 8.383, 10.398], [4.896, 7.31, 9.21], [1.675, 0.043, 9.086], [8.517, 4.153, 8.588], [9.757, 8.275, 7.631], [2.667, 0.768, 8.049], [8.497, 10.428, 10.604], [7.553, 2.831, 10.687], [8.691, 5.899, 14.71], [6.628, 7.547, 6.786], [4.266, 6.04, 10.018], [1.255, 3.552, 17.534], [4.276, 2.224, 10.373], [8.049, 9.772, 16.932], [4.367, 3.67, 6.503], [6.164, 8.56, 11.763], [9.947, 9.956, 11.178], [0.09, 4.292, 14.054], [10.187, 5.897, 13.998], [1.354, 8.263, 11.842], [2.022, 5.938, 6.335], [6.277, 7.185, 8.352], [7.349, 9.671, 11.43], [3.202, 4.806, 6.368], [3.911, 0.792, 7.038], [8.727, 9.536, 7.549], [6.65, 2.363, 9.475], [3.847, 7.892, 8.104], [0.955, 9.874, 11.772], [3.892, 2.138, 6.08], [4.679, 3.568, 8.092], [0.535, 7.675, 8.438], [0.061, 2.708, 6.629], [4.788, 1.681, 19.17], [7.195, 4.681, 6.13], [7.486, 8.92, 6.718], [1.434, 8.998, 8.682], [0.747, 5.16, 5.618], [6.882, 0.428, 16.87], [3.81, 9.864, 6.257], [0.054, 7.065, 9.878], [8.391, 1.518, 11.119], [9.476, 10.294, 16.473], [6.401, 3.203, 11.84], [7.202, 4.192, 7.668], [10.064, 4.243, 6.28], [10.094, 6.331, 12.415], [3.548, 5.797, 11.479], [5.148, 2.332, 9.02], [7.341, 6.294, 6.069], [0.371, 0.977, 8.884], [4.751, 2.847, 11.781], [1.976, 0.06, 10.68], [2.702, 7.331, 5.745], [9.688, 4.899, 7.731], [8.979, 2.593, 8.704], [5.714, 4.137, 5.652], [1.927, 5.776, 11.289], [1.813, 1.499, 15.755], [8.21, 4.285, 10.221], [9.943, 1.676, 7.753], [6.76, 7.183, 12.297], [5.21, 1.019, 8.034], [5.341, 9.377, 12.92], [10.017, 0.912, 24.54], [1.02, 4.703, 18.697], [1.741, 2.406, 18.637], [1.268, 3.305, 22.524], [3.021, 4.722, 23.005], [1.268, 2.059, 24.112], [8.274, 7.304, 24.115], [9.959, 6.048, 19.066], [6.52, 4.723, 23.005], [1.232, 3.554, 20.413], [1.102, 7.397, 18.675], [8.109, 8.352, 20.314], [1.419, 9.981, 18.846], [6.326, 0.51, 18.946], [6.21, 7.274, 20.432], [8.279, 8.553, 22.533], [10.006, 6.335, 16.958], [1.27, 5.832, 22.725], [10.021, 9.968, 23.018], [1.272, 8.554, 22.532], [4.851, 5.742, 20.213], [6.184, 5.928, 16.1], [10.024, 8.6, 24.494], [3.019, 8.602, 24.488], [8.269, 2.057, 24.11], [3.018, 3.355, 24.48], [2.385, 4.156, 16.555], [4.257, 5.328, 16.546], [10.018, 3.353, 24.485], [4.769, 0.584, 22.721], [0.845, 6.782, 14.681], [9.977, 9.811, 20.78], [6.525, 9.895, 20.778], [4.398, 4.301, 14.864], [4.656, 8.765, 20.413], [1.291, 7.391, 16.629], [4.771, 5.836, 22.717], [7.36, 3.172, 14.719], [6.517, 3.354, 24.476], [3.485, 7.171, 20.208], [3.018, 9.97, 23.014], [9.274, 3.102, 15.095], [3.024, 6.16, 24.533], [7.708, 1.855, 19.484], [8.272, 0.58, 22.726], [8.169, 7.103, 18.636], [3.986, 6.686, 12.72], [6.367, 4.322, 20.827], [3.019, 0.914, 24.536], [1.571, 9.198, 15.983], [1.267, 0.582, 22.727], [4.767, 3.31, 22.522], [6.519, 9.971, 23.014], [10.117, 4.778, 20.87], [6.521, 6.16, 24.532], [2.959, 9.722, 20.937], [8.275, 3.305, 22.524], [8.272, 5.833, 22.721], [7.995, 6.583, 16.686], [8.324, 3.509, 20.332], [4.768, 2.06, 24.106], [4.772, 7.306, 24.112], [10.02, 6.158, 24.538], [10.021, 4.72, 23.01], [10.333, 3.099, 16.885], [1.271, 7.305, 24.116], [9.63, 1.462, 14.312], [6.522, 8.602, 24.485], [4.372, 10.431, 15.306], [4.77, 8.558, 22.529], [6.517, 0.913, 24.534], [1.174, 8.672, 20.311], [10.147, 2.369, 20.463], [2.426, 3.065, 14.249], [1.324, 10.37, 13.247], [4.758, 2.9, 20.621], [3.228, 6.984, 16.24], [7.649, 8.431, 16.14], [3.22, 4.307, 20.813], [8.093, 9.639, 18.61], [6.222, 0.765, 14.301], [4.743, 4.995, 18.44], [8.586, 4.549, 18.713], [3.961, 4.258, 11.947], [10.061, 0.853, 18.713], [4.948, 9.499, 18.592], [3.248, 8.704, 14.005], [9.864, 7.374, 20.57], [0.434, 0.19, 15.085], [6.364, 5.296, 13.641], [3.161, 0.38, 17.406]]}, "structure_after_r2SCAN": {"cell_angstrom": [10.5, 10.5, 30.0], "elements": "O O O Si O O Si O O Si Si Si O O Si Si O Si O Si O Si Si Si O O Si O Si O O O Si Si O O Si O O Si O O Si O O O O O O O O O O Si O Si Si O O Si O O O O O O O O Si O O O O O O O Hf Hf Hf Hf Hf Hf O Hf O Hf O O O O Hf O Hf O O O Hf O O Hf O O O O O O Hf Hf O O O O Hf Hf O O O O O O O O O O Hf O O O O O Hf Hf Hf Hf O Hf O Hf O O O O O Hf O Ac O Mg O O O O Ac O O O Ac O Ac O Mg Ac Ac", "tags": "1001000010000011101111011111001000101000010000101111001100011000011101012112222121111112122211222211221111112121212121112122212122112222121212211111111111111111111", "positions_angstrom": [[4.345, 1.957, 13.0], [1.394, 6.51, 7.717], [8.62, 4.161, 5.46], [0.684, 6.864, 11.329], [8.257, 10.079, 9.0], [5.277, 7.773, 5.932], [3.845, 8.242, 6.5], [9.301, 0.424, 6.898], [5.201, 8.423, 10.36], [4.896, 7.31, 9.21], [1.675, 0.043, 9.086], [8.517, 4.153, 8.588], [9.757, 8.275, 7.631], [2.667, 0.768, 8.049], [8.481, 10.437, 10.602], [7.538, 2.835, 10.683], [8.602, 6.058, 14.65], [6.628, 7.547, 6.786], [4.257, 6.037, 9.988], [1.123, 3.721, 17.434], [4.261, 2.205, 10.349], [7.962, 9.937, 16.87], [4.367, 3.67, 6.503], [6.145, 8.568, 11.722], [9.93, 9.949, 11.15], [-0.013, 4.375, 14.007], [10.1, 5.984, 13.961], [1.35, 8.283, 11.801], [2.022, 5.938, 6.335], [6.277, 7.185, 8.352], [7.304, 9.721, 11.406], [3.202, 4.806, 6.368], [3.911, 0.792, 7.038], [8.727, 9.536, 7.549], [6.654, 2.37, 9.453], [3.847, 7.892, 8.104], [0.934, 9.886, 11.758], [3.892, 2.138, 6.08], [4.679, 3.568, 8.092], [0.535, 7.675, 8.438], [0.061, 2.708, 6.629], [4.695, 1.894, 19.085], [7.195, 4.681, 6.13], [7.486, 8.92, 6.718], [1.434, 8.998, 8.682], [0.747, 5.16, 5.618], [6.848, 0.651, 16.786], [3.81, 9.864, 6.257], [0.041, 7.061, 9.856], [8.399, 1.533, 11.088], [9.414, 10.391, 16.423], [6.367, 3.177, 11.817], [7.202, 4.192, 7.668], [10.064, 4.243, 6.28], [10.049, 6.376, 12.362], [3.529, 5.811, 11.449], [5.148, 2.332, 9.02], [7.341, 6.294, 6.069], [0.371, 0.977, 8.884], [4.717, 2.849, 11.757], [1.966, 0.079, 10.674], [2.702, 7.331, 5.745], [9.688, 4.899, 7.731], [8.979, 2.593, 8.704], [5.714, 4.137, 5.652], [1.908, 5.789, 11.256], [1.606, 1.671, 15.76], [8.199, 4.286, 10.209], [9.943, 1.676, 7.753], [6.784, 7.178, 12.135], [5.21, 1.019, 8.034], [5.34, 9.334, 12.912], [9.906, 1.182, 24.432], [0.853, 4.904, 18.564], [1.647, 2.629, 18.576], [1.157, 3.575, 22.416], [2.91, 4.992, 22.898], [1.157, 2.329, 24.004], [8.163, 7.574, 24.008], [9.837, 6.303, 18.968], [6.409, 4.993, 22.897], [1.107, 3.806, 20.295], [1.022, 7.566, 18.614], [7.978, 8.58, 20.215], [1.294, 10.166, 18.74], [6.243, 0.752, 18.835], [6.09, 7.527, 20.357], [8.168, 8.823, 22.425], [9.875, 6.598, 16.886], [1.159, 6.102, 22.617], [9.91, 10.238, 22.91], [1.16, 8.824, 22.424], [4.724, 6.002, 20.118], [6.068, 6.078, 16.013], [9.913, 8.87, 24.387], [2.908, 8.872, 24.38], [8.158, 2.327, 24.002], [2.906, 3.625, 24.373], [2.244, 4.339, 16.458], [4.168, 5.418, 16.462], [9.907, 3.623, 24.378], [4.658, 0.854, 22.614], [0.762, 6.877, 14.622], [9.891, 10.072, 20.709], [6.415, 10.158, 20.691], [4.335, 4.32, 14.841], [4.55, 9.032, 20.306], [1.222, 7.505, 16.558], [4.66, 6.106, 22.609], [7.314, 3.253, 14.623], [6.406, 3.623, 24.368], [3.376, 7.443, 20.089], [2.906, 10.24, 22.907], [9.205, 3.141, 15.016], [2.913, 6.429, 24.426], [7.592, 2.112, 19.398], [8.16, 0.85, 22.618], [8.029, 7.334, 18.552], [3.984, 6.703, 12.676], [6.257, 4.592, 20.74], [2.908, 1.184, 24.429], [1.509, 9.294, 15.926], [1.156, 0.852, 22.619], [4.656, 3.58, 22.414], [6.408, 10.241, 22.906], [10.009, 5.057, 20.768], [6.41, 6.43, 24.425], [2.86, 9.996, 20.836], [8.164, 3.575, 22.416], [8.161, 6.103, 22.614], [7.863, 6.76, 16.599], [8.209, 3.766, 20.221], [4.657, 2.33, 23.998], [4.661, 7.576, 24.004], [9.909, 6.428, 24.43], [9.91, 4.99, 22.902], [10.176, 3.258, 16.847], [1.16, 7.575, 24.009], [9.534, 1.504, 14.22], [6.411, 8.872, 24.378], [4.273, 10.58, 15.248], [4.659, 8.828, 22.422], [6.406, 1.183, 24.427], [1.069, 8.903, 20.204], [10.022, 2.642, 20.38], [2.353, 3.112, 14.167], [1.266, 10.411, 13.222], [4.657, 3.187, 20.475], [3.16, 7.077, 16.139], [7.481, 8.62, 16.08], [3.096, 4.588, 20.73], [7.99, 9.854, 18.545], [6.207, 0.813, 14.236], [4.621, 5.178, 18.387], [8.437, 4.809, 18.612], [3.953, 4.272, 11.89], [9.947, 1.088, 18.622], [4.895, 9.713, 18.489], [3.211, 8.768, 13.996], [9.736, 7.639, 20.472], [0.355, 0.263, 15.036], [6.298, 5.354, 13.588], [3.064, 0.556, 17.325]]}, "run_times": ["melt and quench of 2 cells with the learned potential PET-MAD, 64 runs (163 atoms): 2,132 to 4,833 s each on 4 vCPUs (AMD EPYC, Intel Xeon).", "r²SCAN relaxation, 127 runs (163 atoms): 269 to 2,180 s each on 16 vCPUs (AMD EPYC, Intel Xeon).", "HSE06 single point, 4 runs (163 atoms): 701 to 1,604 s each on 16 vCPUs (AMD EPYC, Intel Xeon)."]}